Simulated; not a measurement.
{"formula": "Y3HfAl8", "space_group": "P3m1", "property": "orbital make-up of the electronic states", "method": {"name": "r²SCAN, with Löwdin's projections of the states", "program": "our DFT code", "known_error": "In our tests on 61 crystals, our DFT code and VASP agreed within 0.05 eV on a centre and 1 point on a share nine times in ten, but another choice of orbitals often changes a share by 10 to 60% of itself, and typically moves a centre by 0.1 eV, or by 0.3 for an early metal's d and 0.7 for a metal's p."}, "notes": ["Our DFT code projects the states on free atoms' orbitals, made orthogonal by Löwdin's method, and our own script averages over energy, so counts and shares are approximate.", "A shell's centre is the mean energy of the middle 80% of its filled states, over all its element's atoms, and its marks are the means around their 10% and 90% points. Its count includes its share of the bonds, so a formally empty shell has one too.", "Energies are from the Fermi level, and states are counted down to −17 eV. A shell may have gaps between its marks, so its centre is a mean and needn't be a level. Weight in a distant band can pull a mark far out, and the centre too.", "Densities of states are of both spins, and are converged to about 5%, except beside narrow peaks and in dips. Those at the Fermi level are averaged over about 0.1 eV, so beside a steep edge they take in its tail.", "The rest of the states lies in shells that aren't named, such as most elements' outer s, or in no orbital, as between the atoms. Most metals' empty p shells aren't projected on, so their neighbours' counts and shares take in part of that weight.", "The d shell of Y is wide enough to take in part of the neighbours' states, so its weight in the filled states and at the Fermi level can be too high.", "These states are calculated without spin–orbit coupling, which would split Hf 5d."], "values": {"filled_shells": {"Y 4d": {"electrons_per_atom": 2.3, "centre_eV": -1.9, "lower_mark_eV": -5.5, "upper_mark_eV": -0.3}, "Hf 5d": {"electrons_per_atom": 3.0, "centre_eV": -1.63, "lower_mark_eV": -4.9, "upper_mark_eV": -0.3}, "Al 3p": {"electrons_per_atom": 2.2, "centre_eV": -3.25, "lower_mark_eV": -7.2, "upper_mark_eV": -0.8}}, "states_at_the_fermi_level_per_eV_per_atom": 0.43, "mean_states_per_eV_per_atom_in_ranges_from_the_fermi_level": {"−1.5 to 0 eV": 0.55, "−0.3 to 0 eV": 0.5, "0 to 0.3 eV": 0.37, "0 to 1.5 eV": 0.45}, "shares_at_the_fermi_level_percent": {"Y 4d": 44, "Al 3p": 27, "Hf 5d": 19, "the rest": 10}, "states_at_the_fermi_level_per_eV_per_atom_of_its_element": {"Y 4d": 0.76, "Hf 5d": 0.99, "Al 3p": 0.18}}, "structure": {"cell": {"a": 5.441, "c": 9.071}, "sites": [["Y", "1a", 0, 0, 0], ["Y", "1a", 0, 0, 0.3674], ["Y", "1b", "1/3", "2/3", 0.5055], ["Hf", "1b", "1/3", "2/3", 0.8676], ["Al", "1c", "2/3", "1/3", 0.4376], ["Al", "1c", "2/3", "1/3", 0.935], ["Al", "3d", 0.4961, 0.5039, 0.1795], ["Al", "3d", 0.8365, 0.1635, 0.6927]], "relaxed_in": "r²SCAN", "starting_structure": "a calculated one from the Alexandria database"}, "ground_state": {"method": "r²SCAN", "program": "our DFT code", "energy_above_hull_meV_per_atom": 38, "magnetic_order": "none"}, "notes_on_the_results": {"notes": ["Within 1.5 eV of the Fermi level the density of states, per eV and atom and averaged over about 0.1 eV, is highest (0.70) at +1.35 eV. Within 1.5 eV of the Fermi level it is lowest (0.28) at +0.65 eV."]}, "run_times": {"this_property": ["Our DFT code, r²SCAN single point with density of states (12 atoms, 256 k-points, 1,568-point k-mesh for the density of states): 36 s on 16 vCPUs (Intel Xeon)."]}}